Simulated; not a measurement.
{"formula": "CaMn2O4", "space_group": "Pbcm", "property": "relaxed structure and formation energy", "method": {"name": "r²SCAN+U (U = 1.7 eV on Mn)", "program": "dft", "known_error": "On oxides and halides with a U in our tests, it missed measured formation enthalpies by 0.03 eV per atom and volumes by 1% on average. Its competing phases and elements may have used any of our builds. Put on one zero, their energies agreed within 0.13 meV per atom in nine of ten, but about one magnetic run in fifty ended in another state."}, "notes": ["A learned potential took the relaxation's first steps, and DFT finished it. No distortion of lower symmetry was looked for, except any that an order of spins or orbitals brings, so the crystal may be unstable against one.", "The hull is built from a list of measured and predicted phases of these elements, in the same method. Most of those were relaxed by a learned potential and then loosely by DFT, which in a few left the potential's cell as it was.", "The energies of the metals with a U, and of O₂, F₂ and Cl₂, each have a shift that is fitted to measured formation enthalpies.", "A label such as O1 counts that element's sites, in the structure's order.", "The formation energy is relative to fcc Ca, Mn's fitted energy and O₂'s fitted energy.", "Its gap is called direct or indirect in the zone of the magnetic cell, which is twice as large as the crystal's primitive cell and folds its bands.", "In our tests on oxides, the gap in r²SCAN with a U missed measured ones by 0.5 eV on average, and was about as often too wide as too narrow.", "r²SCAN+U can choose the wrong magnetic order, or give one to a crystal that really has none."], "caution": "Some of these results are doubtful; see the notes after them.", "structure": {"cell": {"a": 3.162, "b": 9.994, "c": 9.696}, "sites": [["Ca", "4d", 0.1815, 0.1478, 0.25], ["Mn", "8e", 0.2984, 0.6126, 0.5684], ["O", "4c", 0.093, 0.25, 0], ["O", "4d", 0.3099, 0.8152, 0.25], ["O", "8e", 0.3015, 0.5275, 0.1079]], "relaxed_in": "r²SCAN+U (U = 1.7 eV on Mn)", "before_relaxation": {"source": "a measured one from the Crystallography Open Database", "space_group": "Pbcm", "cell": {"a": 3.149, "b": 9.98, "c": 9.66}, "sites": [["Ca", "4d", 0.185, 0.15, 0.25], ["Mn", "8e", 0.292, 0.613, 0.567], ["O", "4c", 0.099, 0.25, 0], ["O", "4d", 0.31, 0.814, 0.25], ["O", "8e", 0.295, 0.5263, 0.1085]]}}, "values": {"formation_energy_eV_per_atom": -2.469, "energy_above_hull_meV_per_atom": 0, "band_gap_eV": 2.26, "gap_is_direct": true, "least_direct_gap_eV": 2.26, "density_g_per_cm3": 4.64, "volume_Å3_per_atom": 10.94, "magnetic_order": "antiferromagnetic", "kind_of_order_is_decided_in_this_method": true, "net_moment_μB_per_formula_unit": 0.0, "dimensions_of_bonding": 3, "is_polar": false, "nearest_neighbours_Å": {"Mn–O": 1.9, "Ca–O": 2.28}, "neighbours": {"Ca": "8 O at 2.28 to 2.65 Å", "Mn": "6 O (4 at 1.90 to 1.96 and 2 at 2.39 to 2.46 Å) [MnO₆ octahedron, uneven bonds, angles 81 to 95°]", "O1": "4 Mn (2 at 1.96 and 2 at 2.46 Å, the nearest two 102° apart) and 2 Ca at 2.65 Å", "O2": "2 Mn at 1.90 Å (135° apart) and 2 Ca at 2.28 and 2.32 Å", "O3": "3 Mn (1 at 1.91, 1 at 1.93 and 1 at 2.39 Å, the nearest two 99° apart) and 2 Ca at 2.38 and 2.45 Å"}, "shortest_distances_of_other_pairs_Å": {"Mn–Mn": 2.91, "Ca–Ca": 3.16, "Ca–Mn": 3.16}, "lowest_mixture_of_other_formulas": [{"formula": "Mn3O4", "space_group": "I4_1/amd", "share_of_atoms": 0.5, "formation_energy_eV_per_atom": -2.061}, {"formula": "Ca2MnO4", "space_group": "I4_1/acd", "share_of_atoms": 0.5, "formation_energy_eV_per_atom": -2.784, "structure_is_from": "the Materials Project"}], "energy_above_that_mixture_meV_per_atom": -47}, "measured": ["Measured at 280 K: a = 3.149 Å, b = 9.980 Å and c = 9.660 Å (Zouari et al., Journal of Alloys and Compounds, 2003; COD 9012372). The relaxed volume is 0.9% larger. In the measured cell, the relaxed fractional coordinates put every atom within 0.03 Å of its measured place.", "The measured magnetic order is antiferromagnetic (quoted by Hirai et al., arXiv:1211.1667, 2012).", "The measured Néel temperature is 217 K (quoted by Hirai et al., arXiv:1211.1667, 2012).", "A real order can be non-collinear, or repeat over a longer distance than any of the few arrangements that are calculated.", "Measured: density 4.63 g/cm³ (marokite, single crystal, X-ray density).", "Measured: density 4.63 g/cm³ (marokite, calculated from X-ray cell).", "Measured: density 4.64 g/cm³ (marokite, measured specific gravity).", "Measured: volume 10.84 Å³/atom (280 K, diffraction).", "Measured: volume 10.89 Å³/atom (293 K, diffraction).", "Measured: volume 10.64 Å³/atom (2 K, diffraction)."], "notes_on_the_results": {"notes": ["Through its 8 O, Ca shares faces with 2 Ca, edges with 10 Mn, and corners with 2 Ca and 4 Mn. Through its 6 O, Mn shares edges with 5 Ca and 5 Mn, and corners with 2 Ca and 3 Mn (Mn–O–Mn 135 to 167°).", "Another structure of this formula, one from the Materials Project in space group Cmcm, lies 47 meV per atom above the crystal.", "Not all of this formula's structures in our list were calculated, and another may lie nearer to the crystal in energy than the one that is 47 meV per atom higher.", "The relaxed crystal is itself among the listed phases, and the Materials Project or the COD lists a sample in its space group.", "Occupations of the d shells' natural orbitals, out of 1 for each spin, with U = 1.7 eV on Mn: Mn, majority 1.00 × 2, 0.99, 0.97, 0.48 and minority 0.26, 0.12, 0.10, 0.08, 0.07.", "The electrons with a U may settle in several states, and this is the lowest that a search found in this cell."]}, "run_times": {"relaxation_and_ground_state": ["The learned potential PET-OMat, first guess at the structure, which DFT may not use (28 atoms): 10 s on 4 vCPUs (AMD EPYC).", "r²SCAN+U single point, 8 runs (28 atoms, spin-polarised): from 22 s (32 k-points) to 84 s (126 k-points) on 4 vCPUs, summing to 4.8 min.", "r²SCAN+U single point, 37 runs (spin-polarised): from 10 s (56 atoms, 12 k-points, light settings) to 40 s (28 atoms, 144 k-points) on 16 vCPUs, summing to 9.8 min.", "r²SCAN+U search for the lowest filling of the orbitals, 2 runs (spin-polarised, light settings): 64 s (56 atoms, 8 k-points) and 66 s (28 atoms, 10 k-points) on 4 vCPUs.", "r²SCAN+U relaxation (28 atoms, 32 k-points, spin-polarised, 5 steps): 25 s on 4 vCPUs (AMD EPYC 9R05).", "r²SCAN+U relaxation, 2 runs (spin-polarised): 25 s (28 atoms, 32 k-points, 5 steps) and 39 s (56 atoms, 16 k-points, 6 steps) on 16 vCPUs.", "r²SCAN+U single point with band energies, 2 runs (56 atoms, 72 k-points, spin-polarised): 29 s (bands at 4 k-points) and 84 s (bands at 54 k-points) on 16 vCPUs (AMD EPYC).", "Together these used 3.9 vCPU-hours."]}}